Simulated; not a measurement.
{"formula": "ScGaO3", "space_group": "P6_3/mmc", "property": "lattice thermal conductivity", "of": {"temperature_K": 300}, "method": {"name": "harmonic phonons by finite displacements in r²SCAN", "program": "Our DFT code for the forces and phonopy 4.13 for the interpolation, with our own scripts for the force constants and sums", "known_error": "In our tests of r²SCAN, 11 of 136 crystals with a measured structure had an imaginary mode, and in 7 crystals whose lowest mode was at 20i to 73i cm⁻¹, VASP's lay within 9 cm⁻¹ of it."}, "notes": ["Wavevectors q are in the reciprocal axes of the conventional cell.", "The remaining notes are on the crystal's structure and ground state.", "The gap in r²SCAN is typically 20 to 30% too narrow, by our tests."], "caution": "Some of these results are doubtful; see the notes after them.", "values": {"conductivity_W_per_m_K": null}, "structure": {"cell": {"a": 3.286, "c": 11.755}, "sites": [["Sc", "2a", 0, 0, 0], ["Ga", "2c", "1/3", "2/3", 0.25], ["O", "2b", 0, 0, 0.25], ["O", "4f", "1/3", "2/3", 0.0841]], "relaxed_in": "r²SCAN", "starting_structure": "a calculated one from the Alexandria database"}, "ground_state": {"method": "r²SCAN", "program": "our DFT code", "energy_above_hull_meV_per_atom": 14, "magnetic_order": "none"}, "notes_on_the_results": {"notes": ["No conductivity was calculated, since the Boltzmann equation needs every phonon to be real.", "There are imaginary modes at 2 of the 8 wavevectors that were calculated. The lowest calculated mode is 108i cm⁻¹ at q = (1/4, 1/4, 0). It has 55% of its kinetic energy on Sc and 43% on O, and moves the atoms mostly along c. O moves furthest. So the crystal would distort at 0 K, unless zero-point motion prevents it. Heat can make such a structure stable, which harmonic phonons can't show.", "The remaining notes are on the crystal's structure and ground state.", "The crystal lies 14 meV per atom above another structure of this formula, one from the Materials Project in space group P6_3cm."]}, "run_times": {"this_property": ["Our DFT code, r²SCAN single point, 23 runs: from 7 s (10 atoms, 96 k-points) to 60 s (20 atoms, 48 k-points) on 4 vCPUs (AMD EPYC), summing to 11 min.", "Our DFT code, r²SCAN single point, 19 runs (40 atoms, 24 k-points): 16 to 25 s each on 16 vCPUs (AMD EPYC), summing to 6.5 min.", "Our DFT code, r²SCAN DFPT permittivity and Born charges with their ground state (10 atoms, 98 k-points, further k-points of its own for the field's response): 20 s on 4 vCPUs (AMD EPYC).", "phonopy, phonon spectrum and thermal properties from given force constants (10 atoms): 3 s on 4 vCPUs (Intel Xeon).", "phonopy, phonon density of states from given force constants (10 atoms): 2 s on 4 vCPUs (Intel Xeon).", "Together these used 2.5 vCPU-hours."]}}